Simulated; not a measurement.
{"material": "AgNb₀.₂₅Sb₀.₇₅O₃/LaAl₀.₇₅Sc₀.₂₅O₃ on SrTiO₃(001)", "family": "junctions of perovskite oxides", "design": {"substrate": "SrTiO3", "face": "001", "first": "AgNb0.25Sb0.75O3", "second": "LaAl0.75Sc0.25O3"}, "junction": "AgNb₀.₂₅Sb₀.₇₅O₃/LaAl₀.₇₅Sc₀.₂₅O₃ on SrTiO₃(001)", "structure": "perovskite", "substrate": "SrTiO₃", "face": "(001)", "method": {"program": "dft", "version": "0.2.0 for most permittivities and relaxations of superlattices", "settings": "PAW at 520 eV. Each layer is relaxed in r²SCAN as a strained bulk crystal. Its band edges are those of a dielectric-dependent hybrid, which is PBE0 with its share of exact exchange set once to the inverse of the layer's electronic permittivity in r²SCAN. r²SCAN adds the shifts from a finer k-mesh and from spin–orbit coupling. The potentials at the atoms of an r²SCAN superlattice line up the two layers, whose middles are held while the interfaces relax, and the barriers are the mean of its two interfaces'."}, "check_against_measurements": {"summary": "The barrier for holes was compared with five measured junctions (Schafranek et al., 2011; Treske et al., 2015; Baniecki et al., 2017; Kim et al., 2019; Hoffmann et al., 2026), which are too few for a verdict. Two of the five are photoemission values that their authors think 0.3 and 0.4 eV too small, and two more junctions were left out since laboratories disagree. Its mean error was 0.58 eV in a value, more than the measured values' mean size of 0.34 eV, and 0.43 eV in a change between two junctions, which beats predicting no change (0.73 eV) only through one of the five. Two barriers calculated as 1.1 eV were measured as 0.16 and 0.30 eV, and one calculated as −0.54 eV as 0.15 eV. HSE06, which hadn't been chosen beforehand, did better on the same five, with 0.37 eV in a value and 0.16 eV in a change. The barrier for electrons did worse than predicting no change, with a mean error of 1.2 eV on six junctions, whose values were derived from valence offsets and gaps, or from tunnelling fits that their authors call underestimates (Kim et al., 2017 and 2019; Cho et al., 2021). Alloys and the gaps are unchecked.", "properties": {"barrier for holes": {"bar": "missed, with too few cases, an error in a change of 0.43 eV, against a bar of 0.35 and 0.73 for predicting no change, and an error in a value of 0.58 eV, against a bar of 0.17", "least_change_taken_as_resolved": "0.75 eV"}}, "failed": {"barrier for electrons": "an error in a change of 0.83 eV, against a bar of 0.13 and 0.27 for predicting no change"}}, "warnings": "An alloy is one small ordered cell, the interfaces are undoped, and the atoms don't vibrate. Whether a layer could be grown, or would relax its strain, separate or take another structure, is untested. Each bulk layer keeps a centre of inversion, so a ferroelectric is calculated unpolarised. The superlattice's free planes can polarise. In five junctions with a titanate, barring their moves in the plane changed the r²SCAN line-up by up to 0.05 eV. Relaxed in the DFT code's r²SCAN, eleven alloys' lattice constants lay from 0.1% below to 0.8% above the interpolated ones, so an alloy's strains can be out by that much. Two B cations in equal amounts are in rock-salt order, whose gap may be far from a random alloy's. The layers share an AO plane at one interface and a BO₂ plane at the other, and the barriers are the mean of the two. Those planes leave no charge even where the cations' valences differ, so any electron gas is left out.", "definitions": "The barrier for electrons is the second layer's conduction edge less the first's, and that for holes is the first's valence edge less the second's. Of the four methods, the last is the result, and the only one that the check against measurements speaks of. The substrate only sets the lattice in the plane. Strain is positive under tension, against a lattice that in an alloy is interpolated linearly between calculated ones.", "barriers_from_the_first_layer_into_the_second_eV": {"r²SCAN": {"electrons": 3.22, "holes": 0.181}, "HSE06": {"electrons": 3.36, "holes": 0.012}, "dielectric-dependent hybrid": {"electrons": 3.485, "holes": 0.288}, "that hybrid with spin–orbit coupling": {"electrons": 3.485, "holes": 0.339}}, "calculated_alignment": "straddling (type I)", "layers": [{"material": "AgNb₀.₂₅Sb₀.₇₅O₃", "is_an_ordered_model_of_an_alloy": true, "strains_along_the_cell_vectors_in_the_plane_percent": [-0.11, -0.11], "principal_strains_in_the_plane_percent": [-0.11, -0.11], "strain_along_the_growth_percent": -0.11, "mean_bonds_A": {"Nb–O": 1.99, "Sb–O": 1.992}, "mean_B_O_B_angles_degrees": {"in the plane": 157.7, "across the plane": 157.6}, "electronic_permittivity_r2scan": 5.43, "share_of_exact_exchange": 0.184, "orbitals_of_the_edges_r2scan": {"valence": {"O 2p": 0.461, "Ag 4d": 0.535}, "conduction": {"O 2s": 0.226, "O 2p": 0.251, "Nb 5s": 0.034, "Nb 4d": 0.011, "Sb 5s": 0.297, "Ag 5s": 0.157, "Ag 4d": 0.017}}, "gap_eV": {"r²SCAN": 1.182, "HSE06": 2.233, "dielectric-dependent hybrid": 2.339, "that hybrid with spin–orbit coupling": 2.29}, "structure_before_relaxing_A": {"symbols": ["O", "O", "O", "O", "O", "O", "O", "O", "O", "O", "O", "O", "Nb", "Sb", "Sb", "Sb", "Ag", "Ag", "Ag", "Ag"], "cell": [[5.524, 0.0, 0.0], [0.0, 5.524, 0.0], [0.0, 0.0, 7.825095]], "positions": [[1.2429, 1.5191, -0.195642], [4.0049, 1.2429, 0.195642], [1.5191, 4.2811, -0.195642], [4.2811, 4.0049, 0.195642], [0.276179, 0.0, 1.956274], [2.485821, 2.762, 1.956274], [1.2429, 1.5191, 4.10819], [4.0049, 1.2429, 3.716905], [1.5191, 4.2811, 4.10819], [4.2811, 4.0049, 3.716905], [-0.276179, 0.0, 5.868821], [3.038179, 2.762, 5.868821], [0.0, 0.0, 0.0], [2.762, 2.762, 0.0], [0.0, 0.0, 3.912548], [2.762, 2.762, 3.912548], [2.762, 0.0, 1.956274], [0.0, 2.762, 1.956274], [2.762, 0.0, 5.868821], [0.0, 2.762, 5.868821]]}, "structure_after_relaxing_A": {"symbols": ["O", "O", "O", "O", "O", "O", "O", "O", "O", "O", "O", "O", "Nb", "Sb", "Sb", "Sb", "Ag", "Ag", "Ag", "Ag"], "cell": [[5.524, 0.0, 0.0], [0.0, 5.524, 0.0], [-0.008597, -0.070763, 7.811499]], "positions": [[1.531868, 1.160253, 7.565945], [4.287981, 1.535094, 0.256894], [1.227422, 3.918144, 7.554605], [3.983535, 4.292984, 0.245554], [0.352313, -0.017164, 1.962878], [2.340999, 2.764116, 1.957548], [1.150538, 1.572541, 4.199329], [3.9073, 1.119403, 3.604684], [1.608103, 4.333834, 4.206815], [4.364865, 3.880696, 3.61217], [5.16309, -0.053599, 5.848621], [3.174404, 2.689121, 5.85395], [0.0, -0.0, 0.0], [2.762, 2.762, 0.0], [-0.004299, -0.035381, 3.905749], [2.757701, 2.726619, 3.905749], [2.742411, -0.045436, 1.937366], [-0.011474, 2.722504, 1.93086], [2.772992, -0.025327, 5.874133], [0.002877, 2.730734, 5.880638]]}}, {"material": "LaAl₀.₇₅Sc₀.₂₅O₃", "is_an_ordered_model_of_an_alloy": true, "strains_along_the_cell_vectors_in_the_plane_percent": [1.26, 1.26], "principal_strains_in_the_plane_percent": [1.26, 1.26], "strain_along_the_growth_percent": -0.69, "mean_bonds_A": {"Al–O": 1.93, "Sc–O": 2.064}, "mean_B_O_B_angles_degrees": {"in the plane": 162.9, "across the plane": 162.8}, "electronic_permittivity_r2scan": 4.47, "share_of_exact_exchange": 0.223, "orbitals_of_the_edges_r2scan": {"valence": {"O 2p": 0.933, "La 5p": 0.009, "La 5d": 0.043, "La 4f": 0.01}, "conduction": {"O 2s": 0.04, "O 2p": 0.048, "La 5d": 0.674, "La 4f": 0.231}}, "gap_eV": {"r²SCAN": 4.583, "HSE06": 5.605, "dielectric-dependent hybrid": 6.112, "that hybrid with spin–orbit coupling": 6.115}, "structure_before_relaxing_A": {"symbols": ["O", "O", "O", "O", "O", "O", "O", "O", "O", "O", "O", "O", "Al", "Al", "Al", "Sc", "La", "La", "La", "La"], "cell": [[5.524, 0.0, 0.0], [0.0, 5.524, 0.0], [0.0, 0.0, 7.657034]], "positions": [[1.2429, 1.5191, -0.191414], [4.0049, 1.2429, 0.191414], [1.5191, 4.2811, -0.191414], [4.2811, 4.0049, 0.191414], [0.276217, 0.0, 1.914259], [2.485783, 2.762, 1.914259], [1.2429, 1.5191, 4.019931], [4.0049, 1.2429, 3.637103], [1.5191, 4.2811, 4.019931], [4.2811, 4.0049, 3.637103], [-0.276217, 0.0, 5.742776], [3.038217, 2.762, 5.742776], [0.0, 0.0, 0.0], [2.762, 2.762, 0.0], [0.0, 0.0, 3.828517], [2.762, 2.762, 3.828517], [2.762, 0.0, 1.914259], [0.0, 2.762, 1.914259], [2.762, 0.0, 5.742776], [0.0, 2.762, 5.742776]]}, "structure_after_relaxing_A": {"symbols": ["O", "O", "O", "O", "O", "O", "O", "O", "O", "O", "O", "O", "Al", "Al", "Al", "Sc", "La", "La", "La", "La"], "cell": [[5.524, 0.0, 0.0], [0.0, 5.524, 0.0], [0.006828, 0.05521, 7.661596]], "positions": [[1.436899, 1.37551, 7.432902], [4.204449, 1.430508, 0.164171], [1.326379, 4.148702, 7.497425], [4.093929, 4.2037, 0.228694], [0.289424, 0.081759, 1.887525], [2.48357, 2.732942, 1.811436], [1.093432, 1.576587, 4.044787], [3.983291, 1.118242, 3.65869], [1.547537, 4.460969, 4.002906], [4.437396, 4.002623, 3.616809], [5.241404, -0.026548, 5.774071], [3.047258, 2.846269, 5.85016], [0.0, -0.0, 0.0], [2.762, 2.762, -0.0], [0.003414, 0.027605, 3.830798], [2.765414, 2.789605, 3.830798], [2.757638, -0.008678, 1.867897], [0.008068, 2.724718, 1.86314], [2.77319, 0.063889, 5.793699], [-0.00124, 2.854493, 5.798457]]}}], "superlattice": {"thicknesses_A": {"AgNb₀.₂₅Sb₀.₇₅O₃": 21.5, "LaAl₀.₇₅Sc₀.₂₅O₃": 24.9}, "atoms_held": [1, 3, 6, 8, 11, 14, 17, 20, 23, 26, 29, 31, 34, 36, 39, 42, 45, 48, 51, 53, 56, 59, 63, 66, 70, 73, 76, 79, 82, 85, 89, 92, 95, 98, 102, 105, 108, 111, 115, 118], "structure_before_relaxing_A": {"symbols": ["O", "O", "O", "O", "O", "O", "O", "O", "O", "O", "O", "O", "O", "O", "O", "O", "O", "O", "O", "O", "O", "O", "O", "O", "O", "O", "O", "O", "O", "O", "O", "O", "O", "Nb", "Nb", "Nb", "Sb", "Sb", "Sb", "Sb", "Sb", "Sb", "Sb", "Sb", "Ag", "Ag", "Ag", "Ag", "Ag", "Ag", "Ag", "Ag", "Ag", "Ag", "Ag", "O", "O", "O", "O", "O", "O", "O", "O", "O", "O", "O", "O", "O", "O", "O", "O", "O", "O", "O", "O", "O", "O", "O", "O", "O", "O", "O", "O", "O", "O", "O", "O", "O", "O", "O", "O", "O", "O", "O", "Al", "Al", "Al", "Al", "Al", "Al", "Al", "Al", "Al", "Al", "Sc", "Sc", "Sc", "La", "La", "La", "La", "La", "La", "La", "La", "La", "La", "La", "La", "La"], "cell": [[5.524, 0.0, 0.0], [0.0, 5.524, 0.0], [-0.001451, -0.015166, 46.381809]], "positions": [[1.539014, 1.21585, 46.136255], [1.531868, 1.160253, 7.565945], [1.523271, 1.08949, 15.377444], [4.279384, 1.464331, 8.068393], [4.270787, 1.393568, 15.879892], [1.234568, 3.973741, 46.124915], [1.227422, 3.918144, 7.554605], [1.218825, 3.847381, 15.366104], [3.974938, 4.222221, 8.057053], [3.966341, 4.151458, 15.868552], [0.352313, 5.506836, 1.962878], [0.343716, 5.436073, 9.774377], [0.335119, 5.36531, 17.585876], [2.340999, 2.764116, 1.957548], [2.332402, 2.693353, 9.769047], [2.323805, 2.62259, 17.580546], [1.150538, 1.572541, 4.199329], [1.141941, 1.501778, 12.010828], [1.133344, 1.431015, 19.822327], [3.9073, 1.119403, 3.604684], [3.898703, 1.04864, 11.416183], [3.890106, 0.977877, 19.227682], [1.608103, 4.333834, 4.206815], [1.599506, 4.263071, 12.018314], [1.590909, 4.192308, 19.829813], [4.364865, 3.880696, 3.61217], [4.356268, 3.809933, 11.423669], [4.347671, 3.73917, 19.235168], [5.16309, 5.470401, 5.848621], [5.154493, 5.399638, 13.66012], [3.174404, 2.689121, 5.85395], [3.165807, 2.618358, 13.665449], [3.15721, 2.547595, 21.476948], [0.0, -0.0, 0.0], [5.515403, 5.453237, 7.811499], [5.506806, 5.382474, 15.622998], [2.753403, 2.691237, 7.811499], [2.744806, 2.620474, 15.622998], [5.519701, 5.488619, 3.905749], [5.511104, 5.417856, 11.717248], [5.502507, 5.347093, 19.528747], [2.757701, 2.726619, 3.905749], [2.749104, 2.655856, 11.717248], [2.740507, 2.585093, 19.528747], [2.742411, 5.478564, 1.937366], [2.733814, 5.407801, 9.748865], [2.725217, 5.337038, 17.560364], [5.512526, 2.722504, 1.93086], [5.503929, 2.651741, 9.742359], [5.495332, 2.580978, 17.553858], [2.772992, 5.498673, 5.874133], [2.764395, 5.42791, 13.685632], [0.002877, 2.730734, 5.880638], [5.51828, 2.659971, 13.692137], [5.509683, 2.589208, 21.503636], [1.408136, 1.139504, 23.168327], [1.414964, 1.194714, 30.829923], [1.421792, 1.249924, 38.491519], [4.182514, 1.249712, 23.561192], [4.189342, 1.304922, 31.222788], [4.19617, 1.360132, 38.884384], [4.204449, 1.430508, 0.164171], [1.297616, 3.912696, 23.23285], [1.304444, 3.967906, 30.894446], [1.311272, 4.023116, 38.556042], [4.071994, 4.022904, 23.625715], [4.078822, 4.078114, 31.287311], [4.08565, 4.133324, 38.948907], [4.093929, 4.2037, 0.228694], [0.267489, 5.424963, 25.284546], [0.274317, 5.480173, 32.946142], [0.281145, 0.011383, 40.607738], [2.461635, 2.552146, 25.208457], [2.468463, 2.607356, 32.870053], [2.475291, 2.662566, 40.531649], [1.071497, 1.395791, 27.441808], [1.078325, 1.451001, 35.103404], [1.085153, 1.506211, 42.765], [3.961356, 0.937446, 27.055711], [3.968184, 0.992656, 34.717307], [3.975012, 1.047866, 42.378903], [1.525602, 4.280173, 27.399927], [1.53243, 4.335383, 35.061523], [1.539258, 4.390593, 42.723119], [4.415461, 3.821827, 27.01383], [4.422289, 3.877037, 34.675426], [4.429117, 3.932247, 42.337022], [5.212641, 5.261446, 21.509496], [5.219469, 5.316656, 29.171092], [5.226297, 5.371866, 36.832688], [5.233125, 5.427076, 44.494284], [3.025323, 2.665473, 29.247181], [3.032151, 2.720683, 36.908777], [3.038979, 2.775893, 44.570373], [5.502065, 5.343204, 23.397021], [5.508893, 5.398414, 31.058617], [5.515721, 5.453624, 38.720213], [2.740065, 2.581204, 23.397021], [2.746893, 2.636414, 31.058617], [2.753721, 2.691624, 38.720213], [2.762, 2.762, -0.0], [5.505479, 5.370809, 27.227819], [5.512307, 5.426019, 34.889415], [5.519135, 5.481229, 42.551011], [2.743479, 2.608809, 27.227819], [2.750307, 2.664019, 34.889415], [2.757135, 2.719229, 42.551011], [2.735703, 5.334526, 25.264918], [2.742531, 5.389736, 32.926514], [2.749359, 5.444946, 40.58811], [5.510133, 2.543922, 25.260161], [5.516961, 2.599132, 32.921757], [-0.000211, 2.654342, 40.583353], [2.744427, 5.351883, 21.529124], [2.751255, 5.407093, 29.19072], [2.758083, 5.462303, 36.852316], [2.764911, -0.006487, 44.513912], [5.500825, 2.673697, 29.195478], [5.507653, 2.728907, 36.857074], [5.514481, 2.784117, 44.51867]]}, "structure_after_relaxing_A": {"symbols": ["O", "O", "O", "O", "O", "O", "O", "O", "O", "O", "O", "O", "O", "O", "O", "O", "O", "O", "O", "O", "O", "O", "O", "O", "O", "O", "O", "O", "O", "O", "O", "O", "O", "Nb", "Nb", "Nb", "Sb", "Sb", "Sb", "Sb", "Sb", "Sb", "Sb", "Sb", "Ag", "Ag", "Ag", "Ag", "Ag", "Ag", "Ag", "Ag", "Ag", "Ag", "Ag", "O", "O", "O", "O", "O", "O", "O", "O", "O", "O", "O", "O", "O", "O", "O", "O", "O", "O", "O", "O", "O", "O", "O", "O", "O", "O", "O", "O", "O", "O", "O", "O", "O", "O", "O", "O", "O", "O", "O", "Al", "Al", "Al", "Al", "Al", "Al", "Al", "Al", "Al", "Al", "Sc", "Sc", "Sc", "La", "La", "La", "La", "La", "La", "La", "La", "La", "La", "La", "La", "La"], "cell": [[5.524, 0.0, 0.0], [0.0, 5.524, 0.0], [-0.001451, -0.015166, 46.381809]], "positions": [[1.411284, 1.354354, 46.094537], [1.531868, 1.160253, 7.565945], [1.531919, 1.075758, 15.364472], [4.279384, 1.464331, 8.068393], [4.285706, 1.405869, 15.855294], [1.354195, 4.091964, 46.102669], [1.227422, 3.918144, 7.554605], [1.204318, 3.831422, 15.411464], [3.974938, 4.222221, 8.057053], [3.952334, 4.15834, 15.884064], [0.387114, 5.524496, 2.01935], [0.343716, 5.436073, 9.774377], [0.302397, 5.434777, 17.591786], [2.386311, 2.778229, 1.939229], [2.332402, 2.693353, 9.769047], [2.351239, 2.510583, 17.582658], [1.152045, 1.565266, 4.214931], [1.141941, 1.501778, 12.010828], [1.189582, 1.38229, 19.913463], [3.920327, 1.105407, 3.593954], [3.898703, 1.04864, 11.416183], [3.834604, 0.893432, 19.410983], [1.609568, 4.329519, 4.224577], [1.599506, 4.263071, 12.018314], [1.655263, 4.22941, 19.719321], [4.387362, 3.877415, 3.606537], [4.356268, 3.809933, 11.423669], [4.373553, 3.710311, 19.197562], [5.148191, 5.470391, 5.873048], [5.154493, 5.399638, 13.66012], [3.172946, 2.68235, 5.842575], [3.165807, 2.618358, 13.665449], [3.053317, 2.647367, 21.458247], [-0.029749, 0.009184, 0.145549], [5.515403, 5.453237, 7.811499], [5.503889, 5.387685, 15.61717], [2.753403, 2.691237, 7.811499], [2.747531, 2.615639, 15.618415], [5.524598, 5.483062, 3.952498], [5.511104, 5.417856, 11.717248], [5.517212, 5.332686, 19.535275], [2.756234, 2.721456, 3.864259], [2.749104, 2.655856, 11.717248], [2.756762, 2.579888, 19.526632], [2.790034, 5.436843, 1.902818], [2.733814, 5.407801, 9.748865], [2.733088, 5.345652, 17.554012], [5.53402, 2.713559, 1.888874], [5.503929, 2.651741, 9.742359], [5.51683, 2.573485, 17.552852], [2.765864, 5.504028, 5.868425], [2.764395, 5.42791, 13.685632], [-0.004545, 2.733022, 5.874193], [5.51828, 2.659971, 13.692137], [5.510694, 2.599549, 21.709284], [1.425658, 1.144432, 23.234083], [1.414964, 1.194714, 30.829923], [1.419055, 1.252056, 38.501585], [4.11658, 1.190808, 23.534444], [4.189342, 1.304922, 31.222788], [4.192397, 1.357367, 38.891998], [4.175526, 1.451233, 0.132628], [1.371337, 3.985674, 23.297512], [1.304444, 3.967906, 30.894446], [1.312554, 4.02557, 38.555948], [4.064426, 4.042999, 23.601866], [4.078822, 4.078114, 31.287311], [4.087783, 4.131454, 38.949291], [4.068981, 4.191069, 0.144636], [0.225597, 5.443478, 25.291936], [0.274317, 5.480173, 32.946142], [0.281251, -0.001312, 40.601107], [2.499178, 2.557352, 25.205003], [2.468463, 2.607356, 32.870053], [2.47164, 2.675481, 40.533909], [1.070803, 1.399206, 27.423429], [1.078325, 1.451001, 35.103404], [1.086006, 1.498897, 42.751606], [3.948954, 0.926581, 27.098176], [3.968184, 0.992656, 34.717307], [3.980005, 1.055159, 42.356406], [1.532782, 4.28919, 27.394835], [1.53243, 4.335383, 35.061523], [1.526019, 4.386888, 42.732423], [4.43368, 3.807603, 27.005926], [4.422289, 3.877037, 34.675426], [4.421554, 3.939979, 42.339955], [5.243682, 5.224384, 21.45662], [5.227691, 5.311236, 29.173851], [5.226297, 5.371866, 36.832688], [5.230588, 5.460473, 44.46199], [3.022404, 2.672621, 29.247396], [3.032151, 2.720683, 36.908777], [3.046242, 2.739765, 44.583434], [5.516898, 5.343157, 23.426788], [5.508893, 5.398414, 31.058617], [5.515744, 5.452385, 38.712994], [2.736067, 2.599728, 23.378252], [2.746893, 2.636414, 31.058617], [2.751212, 2.693357, 38.719446], [2.740216, 2.767693, 0.098243], [5.500322, 5.373229, 27.22985], [5.512307, 5.426019, 34.889415], [5.518151, 5.483815, 42.507372], [2.749144, 2.611489, 27.222049], [2.750307, 2.664019, 34.889415], [2.75389, 2.720726, 42.560096], [2.728048, 5.342216, 25.307054], [2.742531, 5.389736, 32.926514], [2.749571, 5.446034, 40.57547], [5.513826, 2.550661, 25.181333], [5.516961, 2.599132, 32.921757], [-0.002105, 2.65884, 40.573936], [2.752002, 5.376985, 21.738648], [2.752275, 5.410577, 29.192145], [2.758083, 5.462303, 36.852316], [2.747124, 0.005335, 44.503583], [5.502666, 2.676343, 29.171718], [5.507653, 2.728907, 36.857074], [5.496354, 2.781018, 44.501585]]}}, "run_times": ["r²SCAN relaxation of a strained layer in the DFT code, 4 runs (20 atoms): 50 to 119 s each on 16 vCPUs (AMD EPYC, Intel Xeon).", "r²SCAN bands and permittivity of a strained layer in the DFT code, 2 runs (20 atoms): 205 to 223 s each on 16 vCPUs (Intel Xeon).", "r²SCAN, HSE06, dielectric-dependent hybrid and spin–orbit levels of a strained layer in the DFT code, 2 runs (20 atoms): 240 to 376 s each on 16 vCPUs (Intel Xeon).", "r²SCAN relaxation of the superlattice (120 atoms): 312 s on 16 vCPUs (Intel Xeon)."]}